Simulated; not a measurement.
{"material": "Pm-3m YPd₃(110) on Pm-3m ScPt(110)", "family": "joints between two conductors", "design": {"substrate": "ScPt", "film": "YPd3", "fit": 1}, "method": "One abrupt interface between two stoichiometric slabs in vacuum, at 0 K, with the film strained to the substrate. Indices are on the axes of each space group's standard setting. Each crystal was relaxed beforehand in r²SCAN+rVV10 in VASP. The learned potential PET-MAD ranked its faces and endings, and with D3 chose the arrangement, and but for magnetic metals and some other magnets set the film's thinning and inner displacements and each slab's far face, which DFT holds as they are. r²SCAN+rVV10 in our DFT code (PAW, 480 eV, dipole correction) relaxed up to 6 Å on each side of the interface, and the same atoms of each slab alone, for up to three pairs of endings. The values are those of the pair with the highest work of separation less the cost of its two cuts, which is the potential's less what the bare slabs gain in DFT.", "check_against_measurements": {"summary": "The works were compared with published values for 30 pairs. The 6 pairs of solid elements, whose values rest on estimated surface energies, were 0.27 J/m² off (root mean square), but the 24 of a metal on a carbide, nitride or boride, mostly measured as liquid drops and then raised by 28% (the median by which the solid metals' calculated surface energies exceed their liquids' measured surface tensions), were 1.3 J/m² too high on average, and their differences hardly beat predicting none (1.15 against 1.26 J/m²). The work functions of 41 faces, nearly all of elements, were 0.31 eV off, and 0.11 eV too low on average. Works between other compounds, and the distance, are unchecked. About a fifth of the library was added after this comparison: most of its magnets, ordered alloys and semimetals, every crystal of over 24 atoms, and those with Pr, Nd or a noble gas.", "properties": {"work of separation": {"bar": "missed, with an error in a change of 1.18 J/m², against a bar of 0.45 and 1.44 for predicting no change", "least_change_taken_as_resolved": "1.45 J/m²"}, "contact potential": {"bar": "missed, with an error in a change of 0.41 eV, against a bar of 0.30 and 0.82 for predicting no change", "least_change_taken_as_resolved": "0.45 eV"}}}, "warnings": ["Nothing tests how far the two crystals would react in time, or whether this interface could be grown. Other faces, endings or oxygen contents can give very different values."], "substrate": {"formula": "ScPt", "space_group": "Pm-3m", "lattice_lengths_A": [3.282, 3.282, 3.282], "face": "(110)", "cells_in_the_ending": 1, "outer_planes_before_relaxing": "ScPt, ScPt at 2.3 Å", "on_the_relaxed_bare_face": "each element's outermost atom lies at a depth of 0.0 Å for Sc and 0.3 Å for Pt", "bare_work_function_eV": 3.71}, "film": {"formula": "YPd3", "space_group": "Pm-3m", "lattice_lengths_A": [4.083, 4.083, 4.083], "face": "(110)", "cells_in_the_ending": 1, "outer_planes_before_relaxing": "Pd₂, YPd at 1.4 Å, Pd₂ at 2.9 Å", "on_the_relaxed_bare_face": "each element's outermost atom lies at a depth of 0.0 Å for Pd and 1.3 Å for Y", "note": "The lattice lengths are the unstrained crystal's, and the bare levels the strained film's.", "bare_work_function_eV": 4.45}, "fit": "2 cells of YPd₃(110) on 3 of ScPt(110), with [1-10] along [1-11], in 45.7 Å² and 62 atoms; the film is strained by −1.6% and −1.6% in the plane and +1.6% along its normal", "values": {"work_of_separation_J_per_m2": 3.37, "shortest_distance_across_A": 2.49, "contact_potential_eV": 0.75}, "standard_errors": {}, "definitions": {"work_of_separation_J_per_m2": "The energy to part the interface into two relaxed slabs, with the film still strained.", "shortest_distance_across_A": "The shortest distance between an atom of the substrate and one of the film.", "contact_potential_eV": "The film's work function less the substrate's, on the bare faces that join."}, "search": ["the learned potential PET-MAD, with D3's dispersion, relaxed 30 placings of 3 pairs of endings, and has a work of separation of 3.59 J/m² for this one", "ScPt ends, before relaxing and in one cell of its face, in ScPt, ScPt at 2.3 Å", "YPd₃ ends, before relaxing and in one cell of its face, in Pd₂, YPd at 1.4 Å, Pd₂ at 2.9 Å"], "other_endings": ["in the same DFT with YPd₃ ending in Pd, YPd at 1.4 Å, Pd₂ at 2.9 Å (the cut goes through a plane of Pd₂, and leaves it partly filled, with Pd), which ranks 0.71 J/m² behind: contact potential +0.17 eV and work of separation 2.72 J/m², with a bare work function of 3.88 eV for YPd₃ and Pd–Sc nearest across (its joined cell's furthest atom, of Pd, moved 0.56 Å)", "in the same DFT with YPd₃ ending in YPd, Pd₂ at 1.4 Å, YPd at 2.9 Å, which ranks 1.08 J/m² behind: contact potential −0.44 eV and work of separation 2.29 J/m², with a bare work function of 3.26 eV for YPd₃ and Pd–Sc nearest across (its joined cell's furthest atom, of Sc, moved 0.50 Å)"], "bonding": "shortest distance across 2.49 Å (Pd–Sc, the film's atom first); contacts within 1.17 times their covalent radii and 0.7 Å of both atoms' shortest: Pd–Sc 19.7 per nm² at 2.49–3.12 Å, Pd–Pt 10.9 per nm² at 2.65–3.04 Å", "structure": {"cell_A": [[3.282, 4.642, 0.0], [-6.564, 4.642, 0.0], [0.0, 0.0, 34.56]], "symbols": "Sc Pt Sc Pt Sc Pt Sc Pt Sc Pt Sc Pt Sc Pt Sc Pt Sc Pt Sc Pt Sc Pt Sc Pt Sc Pt Sc Pt Sc Pt Y Pd Pd Pd Y Pd Pd Pd Y Pd Pd Pd Y Pd Pd Pd Y Pd Pd Pd Y Pd Pd Pd Y Pd Pd Pd Y Pd Pd Pd", "substrate_atoms": 30, "positions_from_the_learned_potential_A": [[-3.28, 4.63, 6.64], [-1.64, 6.95, 6.89], [-3.28, 6.95, 8.98], [-1.64, 4.63, 8.94], [-3.28, 4.64, 11.27], [-1.64, 6.96, 11.27], [-3.31, 6.95, 13.61], [-1.83, 4.58, 13.58], [-3.3, 4.09, 16.17], [-1.95, 6.58, 15.79], [-3.28, 9.27, 6.64], [-4.92, 6.95, 6.89], [-0.0, 2.31, 8.98], [-4.93, 4.63, 8.94], [0.0, 0.0, 11.27], [1.64, 2.32, 11.27], [0.11, 2.4, 13.49], [-4.93, 4.61, 13.62], [0.07, 0.26, 16.06], [1.69, 2.66, 15.73], [0.0, 4.63, 6.64], [-1.64, 2.31, 6.89], [-0.0, 6.95, 8.98], [1.64, 4.63, 8.94], [-0.0, 4.64, 11.27], [-1.64, 2.32, 11.27], [-0.1, 6.9, 13.54], [1.8, 4.73, 13.55], [0.0, 4.74, 15.78], [-1.52, 2.32, 15.48], [0.15, 1.17, 27.92], [1.79, 3.48, 27.86], [-0.68, 3.47, 26.56], [0.97, 5.82, 26.57], [1.79, 3.48, 25.03], [0.15, 1.16, 25.09], [0.97, 5.81, 23.59], [-0.68, 3.48, 23.59], [0.15, 1.16, 22.13], [1.79, 3.48, 22.14], [-0.67, 3.49, 20.69], [0.95, 5.8, 20.69], [1.77, 3.5, 19.2], [0.16, 1.14, 19.24], [1.03, 5.88, 17.88], [-0.72, 3.39, 17.86], [-3.13, 3.49, 27.92], [-1.5, 5.8, 27.86], [-3.96, 5.79, 26.56], [-2.31, 8.14, 26.57], [-1.5, 5.8, 25.03], [-3.13, 3.48, 25.09], [-2.31, 8.13, 23.59], [-3.96, 5.8, 23.59], [-3.13, 3.49, 22.13], [-1.49, 5.81, 22.13], [-3.95, 5.82, 20.68], [-2.31, 8.11, 20.71], [-1.49, 5.78, 19.17], [-3.13, 3.52, 19.21], [-2.24, 8.15, 17.92], [-4.05, 5.84, 17.82]], "relaxed_positions_A": [[-3.28, 4.63, 6.64], [-1.64, 6.95, 6.89], [-3.28, 6.95, 8.98], [-1.64, 4.63, 8.94], [-3.28, 4.64, 11.27], [-1.64, 6.96, 11.27], [-3.29, 6.95, 13.62], [-1.78, 4.57, 13.56], [-3.29, 4.08, 16.23], [-1.92, 6.53, 15.78], [-3.28, 9.27, 6.64], [-4.92, 6.95, 6.89], [-0.0, 2.31, 8.98], [-4.93, 4.63, 8.94], [0.0, 0.0, 11.27], [1.64, 2.32, 11.27], [0.11, 2.39, 13.51], [-4.93, 4.62, 13.58], [0.09, 0.32, 16.1], [1.76, 2.72, 15.74], [0.0, 4.63, 6.64], [-1.64, 2.31, 6.89], [-0.0, 6.95, 8.98], [1.64, 4.63, 8.94], [0.0, 4.64, 11.27], [-1.64, 2.32, 11.27], [-0.11, 6.91, 13.55], [1.76, 4.72, 13.53], [0.01, 4.72, 15.8], [-1.54, 2.31, 15.48], [0.13, 1.16, 27.92], [1.77, 3.48, 27.86], [-0.7, 3.47, 26.56], [0.96, 5.81, 26.56], [1.77, 3.48, 25.03], [0.13, 1.16, 25.09], [0.95, 5.8, 23.59], [-0.69, 3.48, 23.59], [0.13, 1.16, 22.14], [1.77, 3.48, 22.14], [-0.69, 3.48, 20.68], [0.94, 5.8, 20.69], [1.75, 3.5, 19.25], [0.14, 1.11, 19.21], [1.01, 5.87, 17.89], [-0.73, 3.37, 17.86], [-3.15, 3.48, 27.92], [-1.51, 5.8, 27.86], [-3.98, 5.79, 26.56], [-2.32, 8.13, 26.56], [-1.51, 5.8, 25.03], [-3.15, 3.48, 25.09], [-2.33, 8.12, 23.59], [-3.97, 5.8, 23.59], [-3.15, 3.48, 22.14], [-1.51, 5.8, 22.13], [-3.97, 5.81, 20.67], [-2.32, 8.1, 20.68], [-1.5, 5.77, 19.2], [-3.16, 3.52, 19.18], [-2.26, 8.12, 17.88], [-4.09, 5.84, 17.8]], "largest_force_eV_per_A": 0.021}, "run_times": ["structure search with the learned potential PET-MAD and D3 (62 atoms): 104 s on 16 vCPUs (AMD EPYC).", "r²SCAN+rVV10 relaxation of a slab in our DFT code, 7 runs (30 to 62 atoms): 17 to 127 s each on 16 vCPUs (AMD EPYC).", "r²SCAN+rVV10 single point of a slab in our DFT code, 7 runs (30 to 62 atoms): 25 to 129 s each on 16 vCPUs (AMD EPYC)."]}